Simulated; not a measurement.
{"formula": "Y2O2(O2)", "space_group": "C2/m", "property": "lattice thermal conductivity", "of": {"temperature_K": 300}, "method": {"name": "the phonons' Boltzmann equation with three-phonon, four-phonon and isotope scattering, and wave-like tunnelling between branches, on forces from r²SCAN", "program": "The DFT code, phono3py 4.13 and FourPhonon 1.3, with our own scripts for the force constants", "known_error": "In our test of r²SCAN near 300 K on 44 crystals that are bonded in three dimensions, it lay typically 13% above single crystals' measured values and 50% above polycrystals', and one in ten was off by a factor of 2."}, "notes": ["The conductivity is a mean over directions, for the perfect lattice as it is at 0 K, whether or not that survives to this temperature.", "The force constants were fitted to the forces in 244 randomly displaced supercells, with Born charges found by perturbation theory with r²SCAN.", "The strongest bonds set the cubic forces' share, which says little of a loosely held atom.", "The carriers' medians are weighted by the heat that each mode carries, and that of the free path needn't be the product of the other two. These medians follow whichever modes still carry the heat, so more scattering can raise them.", "Branches are counted from the lowest at each wavevector.", "The phonons' mesh has 1,890 wavevectors, and a listed mode's share of the heat is that of all its equivalent wavevectors together. The modes nearest Γ also stand for the longer waves that the mesh misses, so their shares, and those of the lowest frequencies, depend on the mesh.", "Tunnelling between branches is in the conductivity, and is left out of the shares of the heat and of the medians. Tunnelling isn't calculated again for any figure in grains, with one isotope or without four-phonon scattering.", "The grains' walls are taken to scatter every phonon.", "Wavevectors q are in the reciprocal axes of the conventional cell.", "The remaining notes are on the crystal's structure and ground state.", "The gap in r²SCAN is typically 20 to 30% too narrow, by our tests."], "values": {"conductivity_W_per_m_K": 17, "conductivity_by_axis_W_per_m_K": {"a": 18, "b": 18, "c": 16}, "principal_conductivities_W_per_m_K": [16, 18, 19], "isotopically_pure_conductivity_W_per_m_K": 17, "conductivity_in_100_nm_grains_W_per_m_K": 11, "lattice_thermal_diffusivity_mm2_per_s": 6.9, "isochoric_heat_capacity_MJ_per_m3_K": 2.54, "heat_carriers": {"median_free_path_nm": 43, "median_speed_km_per_s": 3.7, "median_lifetime_ps": 9.9, "percent_of_heat_capacity_that_carries_half_the_heat": 1.8}, "frequency_below_which_heat_is_carried_cm-1": {"50%": 90, "90%": 203}, "percent_of_heat_by_frequency_cm-1": {"0 to 50": 23, "50 to 100": 33, "100 to 150": 21, "150 to 200": 13, "200 to 250": 4, "250 to 300": 2, "over 300": 4}, "percent_of_heat_by_branch": {"1": 26, "2": 28, "3": 25, "4": 7, "5": 6, "6": 2, "7 to 18": 6}, "modes_that_carry_the_most_heat": [{"branch": 2, "at": "q = (0, 1/15, 0)", "equivalent_wavevectors": 2, "frequency_cm-1": 26, "speed_km_per_s": 4.2, "lifetime_ps": 260, "percent_of_heat": 2.6}, {"branch": 3, "at": "q = (0, 1/15, 0)", "equivalent_wavevectors": 2, "frequency_cm-1": 40, "speed_km_per_s": 6.7, "lifetime_ps": 92, "percent_of_heat": 2.3}, {"branch": 3, "at": "q = (0, 1/15, 1/9)", "equivalent_wavevectors": 4, "frequency_cm-1": 59, "speed_km_per_s": 6.9, "lifetime_ps": 42, "percent_of_heat": 2.0}, {"branch": 3, "at": "q = (0, 0, 1/9)", "equivalent_wavevectors": 2, "frequency_cm-1": 39, "speed_km_per_s": 6.5, "lifetime_ps": 72, "percent_of_heat": 1.7}, {"branch": 3, "at": "q = (1/7, 1/15, 0)", "equivalent_wavevectors": 4, "frequency_cm-1": 64, "speed_km_per_s": 6.8, "lifetime_ps": 30, "percent_of_heat": 1.5}, {"branch": 3, "at": "q = (1/7, 0, 0)", "equivalent_wavevectors": 2, "frequency_cm-1": 44, "speed_km_per_s": 7.1, "lifetime_ps": 38, "percent_of_heat": 1.4}, {"branch": 2, "at": "q = (0, 0, 1/9)", "equivalent_wavevectors": 2, "frequency_cm-1": 25, "speed_km_per_s": 5.3, "lifetime_ps": 84, "percent_of_heat": 1.3}, {"branch": 2, "at": "q = (1/7, 0, 0)", "equivalent_wavevectors": 2, "frequency_cm-1": 29, "speed_km_per_s": 5.2, "lifetime_ps": 65, "percent_of_heat": 1.2}], "heat_capacity_weighted_anharmonic_linewidth_percent_of_frequency": 1.2, "cubic_forces_at_classical_thermal_displacements_percent_of_harmonic": 18, "four_phonon_percent_of_heat_carrying_phonons_scattering": 4, "tunnelling_percent_of_conductivity": 1}, "structure": {"cell": {"a": 6.697, "b": 3.751, "c": 6.188, "beta": 96.79}, "sites": [["Y", "4i", 0.1875, 0, 0.2294], ["O", "4i", 0.1477, 0, 0.8546], ["O", "4i", 0.4104, 0, 0.559]], "relaxed_in": "r²SCAN", "starting_structure": "a calculated one from the Open Quantum Materials Database"}, "ground_state": {"method": "r²SCAN", "program": "dft", "energy_above_hull_meV_per_atom": 1, "magnetic_order": "none"}, "notes_on_the_results": {"notes": ["The direction of the lowest principal value lies 19° from c.", "The conductivity would be 4% higher without four-phonon scattering, and 2% lower in the relaxation-time approximation.", "Our own correction for the longest sound waves, which phono3py's mesh samples poorly, gives 10% of the conductivity.", "A separate calculation of its harmonic spectrum, by frozen waves, found no imaginary mode at its own wavevectors."]}, "run_times": {"this_property": ["Drawing of randomly displaced supercells: 2 s on 4 vCPUs (AMD EPYC).", "r²SCAN single point, 248 runs: from 4 s (18 atoms, 2×2×2 k-mesh) to 21 s (30 atoms, 16 k-points) on 4 vCPUs, summing to 35 min.", "r²SCAN DFPT permittivity and Born charges with their ground state (6 atoms, 120 k-points, further k-points of its own for the field's response): 19 s on 4 vCPUs (AMD EPYC 7R43).", "phono3py and FourPhonon, phonon Boltzmann transport with three-phonon scattering and randomly sampled four-phonon processes, after a fit of force constants to given forces (6 atoms, 1,890 three-phonon q-points): 6.9 min on 16 vCPUs (AMD EPYC).", "Together these used 4.2 vCPU-hours."]}}